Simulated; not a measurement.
{"property": "core-level binding energies and their shifts (XPS)", "surface": "bare In₀.₅Ga₀.₅As(110)", "species": "EtSH (ethanethiol), adsorbed whole. Its S is bonded to 1 Ga of the surface.", "structure_from": "r²SCAN+rVV10 in our DFT code relaxed it, after a search with a learned potential. It's the lowest structure found in which the adsorbate stays whole, and its reactions, which may lead lower, weren't searched for. In that functional it lies at -1.03 eV from the clean slab and the free adsorbate.", "series": ["Core levels after adsorption of EtSH on the bare (110) faces of zinc-blende semiconductors, changing the compound"], "slab": "The slab was cut from the bulk crystal, with 5 atomic layers and a bare, relaxed back. The lowest 2 are held. Here its cell has 30 As, 15 In, 15 Ga, 2 C, S and 6 H in all, on 1.46 nm², which makes 0.69 of the added species per nm². The alloy is modelled as ordered, with alternate cube planes of In and Ga, so that the two alternate along the face's chains.", "definition": "A binding energy is the energy that takes one electron out of that atom's core shell, with the other electrons relaxed and the nuclei held, as in the main line of an X-ray photoelectron spectrum (XPS). It counts from the clean face's vacuum level, with the substrate's own lines held where they are on the clean face, as spectra are aligned in practice. A measured spectrum counts from the sample's Fermi level, and so lies several eV lower, so it's the distances between the lines here, the substrate's included, that compare with one. A shift is this line less the other, so that a positive one is a higher binding energy. Its initial-state part is the change in the depth of the shell's Kohn–Sham level without a hole, and its final-state part is the rest, which is negative where the hole is better screened. Satellites, multiplets and vibrations are left out.", "method": "Plane-wave PAW DFT in VASP 6.6.1, in r²SCAN, HSE06 and PBEsol, all on that one structure, with a cutoff of 450 eV, real-space projectors, Gaussian smearing of 0.05 eV, a shifted 2×2 mesh, and the Coulomb kernel cut off across the vacuum. The PAW files are As_GW, In_d, Ga_d, C, S_GW and H. Each energy is the difference of two self-consistent total energies, with and without the hole (ΔSCF). The hole is spherical and has no spin, and the rest of the core is frozen. The runs have no spin. The electron leaves the slab. Our own classical correction turns the thin slab, with a hole in every cell, into a thick solid with one hole. It treats the hole as a charge in a layered dielectric (after Komsa and Pasquarello, Phys. Rev. Lett. 110, 095505, 2013), whose permittivity is the slab's own answer to a field in r²SCAN. With a hole the bands' fillings are held, with few or no empty bands, so VASP's warnings of too few bands and of their order are expected. The energy is minimised until a step gains under 3 meV, or for at most 16 steps (twice, if those still gain over 30), in PBEsol from the ground state's orbitals, and then in each other functional from the last one's. That aims at the state which grows out of the ground state, though where the hole pulls an empty level down, electrons can drift into it. HSE06 took one point of that mesh, plus r²SCAN's change from there to the whole mesh. Charges are Bader's, from critic2, and count the hole's own. They're only a rough guide to a shift, since a hole makes its atom's basin swell, and the border between two atoms of one element moves easily. So a species' gain of Bader electrons overstates what the hole draws from the slab, most of all where its atom is bonded to the surface. A bond here is a distance within about 0.4 Å of the sum of two covalent radii.", "scale": "The calculation gives only differences, so each functional is made to match one measured line of each element, which no shift depends on: S 2p3/2 at 170.2 eV in H2S gas (as given by Jolly, 1980); C 1s at 290.84 eV in CH4 gas (as given by Wang and Chong, 2025); Ga 2p3/2 at 1116.4 eV from the Fermi level in gallium (as given by the X-Ray Data Booklet), with HSE06 made to match r²SCAN on GaMe3 gas instead; As 3d5/2 at 41.7 eV from the Fermi level in arsenic (as given by the X-Ray Data Booklet), with HSE06 made to match r²SCAN on AsH3 gas instead; In 3d5/2 at 443.9 eV from the Fermi level in indium (as given by the X-Ray Data Booklet), with HSE06 made to match r²SCAN on InMe3 gas instead. ", "known_errors": "Our lab check was on bare and ended faces of Si, Ge, diamond and SiC, small organic molecules on Si and Ge, and bare III–V faces. r²SCAN missed 31 measured shifts between two lines of one element in one sample by 0.12 eV on average, or 25% of their mean size (HSE06 by 0.12 eV and PBEsol by 0.14 eV), and by 0.6 at most, and had the right sign in 24 of the 25 of 0.2 eV or more. It missed 6 distances between lines of unlike elements by 0.17 eV on average, or 0.06% (HSE06 by 0.16 eV and PBEsol by 0.24 eV), and by 0.3 at most. In a change of those from one species or surface to another it missed by 0.23 eV, or 25% of the changes' mean size. That met our own marks. It had no case like this one, with such a species on this sort of substrate, so these values' errors may be larger. The scale of Ga, As and In is set in a metallic crystal, and carries over to other materials less well. On such scales r²SCAN's binding energies of gases were off from measurements by -0.1 to +0.1 eV for Sn, -1.2 to -0.3 eV for Ti, -1.1 to -0.3 eV for Cr, +0.3 to +0.4 eV for Fe and +0.2 to +0.9 eV for Co (at most 0.3%), and no other element was tested. A distance between such a line and another element's has that error too, and shifts between like compounds should be surer. On the molecules by which we chose the PAW files, r²SCAN's shifts differed on average from those of all-electron PySCF, whose whole core relaxes, by 0.29 eV for S (6%; 6 molecules; 0.05 eV in the final-state part alone), 0.05 eV for C (1%; 10 molecules; 0.03 eV in the final-state part alone), 0.04 eV for Ga (2%; 4 molecules; 0.29 eV in the final-state part alone), 0.07 eV for As (3%; 3 molecules; 0.03 eV in the final-state part alone) and 0.04 eV for In (2%; 3 molecules; 0.08 eV in the final-state part alone). In tests on a few insulators and semiconductors, a line moved by 0.03 eV on average and 0.16 at most with the holes twice as far apart, at the same coverage (21 holes, in PBEsol); by 0.03 eV on average and 0.10 at most with a thicker slab (9 holes, in PBEsol); by 0.01 eV on average and 0.08 at most with a finer k-mesh (15 holes, in PBEsol); by 0.03 eV on average and 0.13 at most with a cutoff of 600 eV and exact projectors (9 holes, in r²SCAN). Between our thin slabs of one compound, the distance of the substrate's own lines from each other varies by up to about 0.4 eV (0.7 in SrTiO₃). No shift of a surface species from a free molecule was checked against measurements, and such a one also has the error of the face's vacuum level. The lines are for this coverage, and include the field of the species in the other cells. In three PBEsol tests outside metals, a quarter of the coverage moved a line by 0.14 to 0.37 eV, or 14 to 27% of the species' change to the vacuum level. A line also depends on its structure: bonds 0.02 Å shorter moved one molecule's Hf 4f by 0.22 eV.", "substrate": {"about": "Its own lines are of a hole on one atom near the clean slab's middle, which is only 4 Å under its outermost atoms, moved by their initial-state shifts to the mean of that element's atoms there.", "binding_energy_eV": {"In 3d5/2": {"r²SCAN": 449.01, "HSE06": 448.97, "PBEsol": 448.91}, "Ga 2p3/2": {"r²SCAN": 1121.79, "HSE06": 1121.81, "PBEsol": 1121.62}, "As 3d5/2": {"r²SCAN": 45.48, "HSE06": 45.52, "PBEsol": 45.56}}, "electronic_permittivity_in_the_slab's_middle_in_r²SCAN": 12.0, "change_of_the_vacuum_level_from_the_clean_face's_in_r²SCAN_eV": -0.5}, "lines": [{"line": "S 2p3/2", "atom": "S1", "which_is": "S in EtSH, bonded to H and C, and to Ga of the surface", "atoms_like_it_with_itself": 1, "bond_lengths_ang": {"H": [1.37], "C": [1.83], "surface Ga": [2.5]}, "height_over_the_clean_face's_outermost_heavy_atom_ang": 1.6, "binding_energy_eV": {"r²SCAN": 168.47, "HSE06": 168.52, "PBEsol": 168.41}, "shifts": [{"from": "free EtSH's S bonded to H and C", "eV": {"r²SCAN": -0.7, "HSE06": -0.67, "PBEsol": -0.81}, "initial-state_part_in_r²SCAN_eV": 1.82, "final-state_part_in_r²SCAN_eV": -2.52}], "in_r²SCAN": {"bader_charge_without_and_with_the_hole_e": [-0.08, -0.14], "species'_gain_of_bader_electrons_with_the_hole": 0.4, "correction_for_the_hole's_images_already_included_eV": 2.25}}, {"line": "C 1s", "atom": "C2", "which_is": "C in EtSH, bonded to 2 H, C and S", "atoms_like_it_with_itself": 1, "bond_lengths_ang": {"H": [1.09, 1.09], "C": [1.51], "S": [1.83]}, "height_over_the_clean_face's_outermost_heavy_atom_ang": 2.2, "binding_energy_eV": {"r²SCAN": 290.54, "HSE06": 290.57, "PBEsol": 290.47}, "shifts": [{"from": "free EtSH's C bonded to 2 H, C and S", "eV": {"r²SCAN": -1.0, "HSE06": -0.98, "PBEsol": -1.11}, "initial-state_part_in_r²SCAN_eV": 0.94, "final-state_part_in_r²SCAN_eV": -1.94}], "in_r²SCAN": {"bader_charge_without_and_with_the_hole_e": [-0.04, -1.09], "species'_gain_of_bader_electrons_with_the_hole": 0.27, "correction_for_the_hole's_images_already_included_eV": 2.35}}, {"line": "C 1s", "atom": "C3", "which_is": "C in EtSH, bonded to 3 H and C", "atoms_like_it_with_itself": 1, "bond_lengths_ang": {"H": [1.09, 1.09, 1.09], "C": [1.51]}, "height_over_the_clean_face's_outermost_heavy_atom_ang": 3.2, "binding_energy_eV": {"r²SCAN": 290.21, "HSE06": 290.2, "PBEsol": 290.15}, "shifts": [{"from": "free EtSH's C bonded to 3 H and C", "eV": {"r²SCAN": -0.69, "HSE06": -0.71, "PBEsol": -0.77}, "initial-state_part_in_r²SCAN_eV": 0.76, "final-state_part_in_r²SCAN_eV": -1.45}], "in_r²SCAN": {"bader_charge_without_and_with_the_hole_e": [0.05, -1.09], "species'_gain_of_bader_electrons_with_the_hole": 0.19, "correction_for_the_hole's_images_already_included_eV": 2.63}}, {"line": "Ga 2p3/2", "atom": "Ga4", "which_is": "surface Ga bonded to 3 As, and to S of the species", "atoms_like_it_with_itself": 1, "bond_lengths_ang": {"As": [2.46, 2.46, 2.47], "species S": [2.5]}, "height_over_the_clean_face's_outermost_heavy_atom_ang": -0.6, "binding_energy_eV": {"r²SCAN": 1121.85, "HSE06": 1121.89, "PBEsol": 1121.69}, "shifts": [{"from": "the substrate's own line", "eV": {"r²SCAN": 0.06, "HSE06": 0.08, "PBEsol": 0.06}, "initial-state_part_in_r²SCAN_eV": -0.16, "final-state_part_in_r²SCAN_eV": 0.22}], "in_r²SCAN": {"bader_charge_without_and_with_the_hole_e": [0.74, 0.67], "correction_for_the_hole's_images_already_included_eV": 2.04}}], "agreement_of_the_functionals": {"shifts_whose_sign_they_agree_on": 3, "shifts_whose_sign_they_disagree_on": 0, "other_shifts_within_0.1_eV_of_zero_in_one_or_more": 1, "their_mean_span": "0.09 eV, or 15% of the shifts' mean size"}, "clean_face's_top_atoms'_binding_energies_in_r²SCAN_eV": ["Ga bonded to 3 As, 0.8 Å deep: 1121.99"], "structure": {"about": "In Å, with z along the outward normal. The atoms with lines are numbered, and the rest of the species and the slab's nearest atoms follow.", "cell_ang": [[10.16, 0.0, 0.0], [-0.061, 14.347, 0.0], [0.0, 0.0, 24.0]], "atoms": ["S1 0.00 0.00 0.00", "C2 -1.63 0.53 0.62", "C3 -2.15 -0.41 1.69", "Ga4 0.42 1.25 -2.12", "H -3.11 -0.05 2.06", "H -2.30 -1.41 1.29", "H -1.46 -0.48 2.54", "H -2.31 0.59 -0.23", "H -1.46 1.54 1.00", "H -0.37 -1.20 -0.55", "As 2.85 1.40 -1.75", "As -0.53 3.45 -1.53", "As -0.57 -0.18 -3.87", "As -0.60 -3.45 -1.77", "As -3.91 -1.40 -1.60"]}, "run_times": ["the ground state of a slab in VASP, in PBEsol and then r²SCAN, with its answer to a field (69 atoms): 1,382 s on 16 vCPUs (AMD EPYC).", "the ground state of a slab in VASP, in PBEsol and then r²SCAN and then HSE06 (69 atoms): 1,704 s on 16 vCPUs (Intel Xeon).", "a core hole of a slab in VASP, in PBEsol and then r²SCAN, 4 runs (69 atoms): 435 to 1,228 s each on 16 vCPUs (AMD EPYC, Intel Xeon).", "a core hole of a slab in VASP, in PBEsol and then r²SCAN and then HSE06, 4 runs (69 atoms): 1,102 to 1,404 s each on 16 vCPUs (AMD EPYC, Intel Xeon)."]}